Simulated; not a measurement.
{"material": "amorphous Al₅₁Y₂₆Hf₁₈Ti₅ oxide", "family": "amorphous high-κ oxides", "design": {"base": "Al", "second": "Y", "second_percent": 26, "third": "Hf", "third_percent": 18, "fourth": "Ti", "fourth_percent": 5, "nitrogen": 0}, "nominal_atomic_percent": {"Al": 19.5, "Hf": 6.88, "O": 61.76, "Ti": 1.91, "Y": 9.94}, "method": "One cell of this glass, which learned potentials quenched from the melt and DFT then relaxed. One cell's values scatter about the glass's. Springs kept the hot anions from pairing. So fast a quench leaves more disorder than a real glass has, and the composition may really crystallise or unmix. VASP then calculated the cells in r²SCAN+rVV10 at one k-point, without spin. A cell counts as relaxed if no force is over 0.15 eV/Å. A learned potential proposes how the ions follow a strain or a field, and directions in which it slides are pinned. That can leave one cell's modulus a fifth too high. The moduli are Voigt's averages, an upper bound. Neighbours are counted within 1.32 times the cation's usual distance to its three nearest anions, and their means are over the cations. The mean bond length averages each kind of bond's median. The formation energy is from the elements' crystals and molecules, whose runs had their own cutoff and k-meshes, with no correction. The electrons' responses are plain r²SCAN's. The spectrum is of independent electrons on a finer mesh, with the empty bands raised by HSE06's shift. Tauc's line is fitted where α is 30,000 to 200,000 per cm, and no gap is given where it ends well below the cells' lowest transitions. The index is at 633 nm, from ε∞ in a finite field, with that spectrum's dispersion.", "check_against_measurements": {"summary": "Against measurements on dense films and bulk glasses of oxides and oxynitrides, this method's mean error, and its root-mean-square error in a change, were: density 1% low and 5% (45 cases); Young's modulus 18% low and 21% (29 cases); index 1% high and 3% (34 cases); dielectric constant κ 3% low and 37% (76 cases); Tauc gap 13% low and 23% (31 cases, and 1 with no value). Over amorphous materials of all sorts, they were 1% high and 2% for 50 bond lengths, and 1% high and 13% for 53 coordination numbers. No formation energy or thermal conductivity was compared.", "properties": {"density": {"bar": "met", "least_change_taken_as_resolved": "12%"}, "Young's modulus": {"bar": "missed, with an error in a change of 21% (23% among films), against a bar of 11% and 64% for predicting no change", "least_change_taken_as_resolved": "26%"}, "refractive index": {"bar": "missed, with an error in a change of 4.1% among films, against a bar of 3.5% and 19% for predicting no change", "least_change_taken_as_resolved": "7%"}, "dielectric constant κ": {"bar": "missed, with an error in a change of 37% (45% among films), against a bar of 15% and 90% for predicting no change", "least_change_taken_as_resolved": "57%"}, "Tauc gap": {"bar": "missed, with an error in a change of 23%, against a bar of 9% and 39% for predicting no change", "least_change_taken_as_resolved": "26%"}, "mean bond length": {"bar": "missed, with an error in a change of 2.7% among films, against a bar of 2% and 22% for predicting no change", "least_change_taken_as_resolved": "4%"}, "mean coordination number": {"bar": "missed, with an error in a change of 13% (15% among films), against a bar of 10% and 69% for predicting no change", "least_change_taken_as_resolved": "17%"}}}, "atoms_in_the_cell": {"Al": 20, "Hf": 7, "O": 63, "Ti": 2, "Y": 10}, "density_g_per_cm3": 5.242, "youngs_modulus_gpa": 158.458, "mean_coordination": 5.462, "mean_bond_length_angstrom": 2.032, "formation_energy_ev_per_atom": -3.519, "bulk_modulus_gpa": 131.221, "shear_modulus_gpa": 61.005, "failures": [], "structure_from_the_learned_potential": {"cubic_cell_side_angstrom": 10.644, "positions_angstrom": {"Al": [[0.096, 4.595, 1.603], [1.756, 0.039, 10.554], [1.476, 5.909, 7.264], [6.409, 5.574, 0.269], [5.288, 0.169, 0.003], [6.302, 7.555, 2.92], [4.198, 1.72, 8.041], [4.235, 4.26, 7.227], [5.897, 2.802, 1.737], [0.793, 6.207, 3.786], [2.815, 9.681, 7.803], [8.954, 0.754, 5.438], [0.621, 0.962, 7.447], [8.662, 9.38, 3.494], [2.715, 8.723, 5.007], [6.549, 0.367, 3.045], [6.916, 8.98, 8.66], [6.461, 5.995, 7.932], [2.556, 2.653, 1.724], [8.771, 6.695, 1.859]], "Hf": [[8.696, 9.999, 0.072], [4.433, 6.1, 4.944], [3.701, 5.325, 2.103], [8.188, 6.464, 5.325], [10.564, 8.566, 5.81], [3.421, 6.666, 9.621], [7.04, 1.63, 8.208]], "O": [[7.678, 10.479, 4.517], [1.958, 5.557, 8.934], [7.323, 6.11, 9.543], [5.265, 1.336, 9.367], [3.104, 9.924, 3.841], [3.928, 0.252, 7.091], [6.349, 7.088, 4.668], [3.85, 3.289, 5.489], [8.26, 5.811, 7.222], [7.254, 2.634, 2.958], [6.419, 9.497, 10.289], [3.017, 5.548, 6.445], [2.634, 7.122, 0.998], [6.287, 7.748, 7.593], [4.79, 5.477, 8.55], [4.498, 7.105, 2.93], [10.079, 6.607, 4.87], [4.172, 8.035, 5.597], [8.256, 4.357, 4.848], [5.445, 1.139, 4.278], [3.483, 8.328, 8.638], [0.22, 6.458, 2.086], [5.915, 9.299, 2.9], [5.508, 2.671, 7.256], [10.541, 2.311, 8.363], [1.913, 1.753, 0.39], [8.88, 4.903, 1.972], [10.039, 10.597, 6.602], [4.691, 5.867, 0.415], [6.635, 3.847, 0.557], [1.9, 4.277, 1.301], [1.831, 9.404, 6.362], [5.709, 5.145, 6.309], [4.19, 3.249, 1.73], [1.708, 0.111, 8.718], [7.89, 3.416, 8.609], [0.184, 4.414, 3.568], [8.507, 8.395, 5.868], [3.625, 10.26, 0.198], [0.552, 4.529, 6.742], [8.34, 10.412, 2.079], [9.692, 1.907, 4.255], [8.015, 1.108, 9.958], [6.782, 10.349, 7.542], [2.525, 5.494, 3.812], [1.438, 7.755, 4.423], [8.277, 7.702, 3.25], [10.3, 4.707, 10.39], [5.819, 1.023, 1.486], [2.027, 1.983, 3.249], [1.526, 1.69, 6.121], [8.638, 8.851, 9.008], [1.533, 9.575, 1.487], [10.058, 2.736, 1.737], [5.158, 4.754, 3.524], [9.396, 7.914, 0.708], [7.984, 1.936, 6.346], [0.869, 7.879, 9.85], [3.167, 3.111, 8.239], [0.336, 7.25, 7.323], [6.963, 6.649, 1.545], [10.26, 9.784, 4.015], [10.506, 0.071, 0.205]], "Ti": [[0.836, 7.926, 0.906], [9.016, 3.435, 3.36]], "Y": [[1.686, 3.628, 5.098], [8.654, 3.181, 10.617], [9.207, 3.716, 6.976], [6.153, 9.149, 5.812], [1.383, 3.449, 9.496], [0.203, 0.768, 2.507], [6.102, 3.166, 5.006], [9.537, 6.892, 9.116], [3.685, 8.986, 2.015], [3.367, 1.081, 4.983]]}}, "structure_relaxed_by_dft": {"cubic_cell_side_angstrom": 10.621, "positions_angstrom": {"Al": [[0.091, 4.589, 1.595], [1.748, 0.031, 10.528], [1.479, 5.901, 7.267], [6.4, 5.555, 0.274], [5.273, 0.161, 10.616], [6.285, 7.529, 2.915], [4.176, 1.714, 8.031], [4.226, 4.244, 7.213], [5.881, 2.785, 1.73], [0.791, 6.2, 3.775], [2.815, 9.654, 7.788], [8.94, 0.752, 5.42], [0.607, 0.957, 7.447], [8.637, 9.359, 3.484], [2.709, 8.709, 4.992], [6.551, 0.379, 3.031], [6.901, 8.944, 8.627], [6.457, 5.964, 7.917], [2.546, 2.646, 1.718], [8.763, 6.686, 1.861]], "Hf": [[8.676, 9.966, 0.062], [4.421, 6.077, 4.94], [3.689, 5.307, 2.103], [8.169, 6.457, 5.32], [10.541, 8.549, 5.791], [3.425, 6.647, 9.603], [7.014, 1.622, 8.177]], "O": [[7.667, 10.467, 4.505], [1.943, 5.557, 8.942], [7.315, 6.096, 9.529], [5.252, 1.341, 9.35], [3.099, 9.913, 3.83], [3.922, 0.248, 7.075], [6.333, 7.055, 4.652], [3.835, 3.315, 5.471], [8.262, 5.795, 7.212], [7.241, 2.593, 2.948], [6.401, 9.464, 10.258], [3.018, 5.558, 6.457], [2.621, 7.095, 0.994], [6.286, 7.712, 7.557], [4.787, 5.45, 8.541], [4.487, 7.085, 2.924], [10.068, 6.584, 4.874], [4.165, 8.018, 5.572], [8.229, 4.358, 4.821], [5.433, 1.132, 4.266], [3.496, 8.306, 8.62], [0.198, 6.442, 2.081], [5.916, 9.276, 2.907], [5.477, 2.656, 7.225], [10.489, 2.298, 8.364], [1.906, 1.745, 0.388], [8.848, 4.893, 1.974], [10.01, 10.568, 6.597], [4.687, 5.856, 0.424], [6.623, 3.831, 0.557], [1.891, 4.271, 1.299], [1.827, 9.374, 6.352], [5.708, 5.127, 6.304], [4.179, 3.238, 1.731], [1.7, 0.107, 8.696], [7.849, 3.421, 8.573], [0.18, 4.407, 3.558], [8.482, 8.39, 5.851], [3.609, 10.231, 0.189], [0.561, 4.514, 6.76], [8.316, 10.395, 2.071], [9.682, 1.915, 4.253], [7.992, 1.098, 9.922], [6.762, 10.319, 7.519], [2.519, 5.49, 3.814], [1.434, 7.757, 4.385], [8.267, 7.677, 3.26], [10.266, 4.721, 10.359], [5.802, 1.011, 1.475], [2.021, 1.985, 3.248], [1.51, 1.687, 6.123], [8.623, 8.824, 8.979], [1.531, 9.556, 1.494], [10.047, 2.739, 1.719], [5.162, 4.74, 3.509], [9.378, 7.915, 0.716], [7.96, 1.931, 6.323], [0.868, 7.906, 9.824], [3.152, 3.109, 8.226], [0.341, 7.239, 7.31], [6.955, 6.638, 1.542], [10.233, 9.77, 4.011], [10.483, 0.072, 0.205]], "Ti": [[0.838, 7.912, 0.906], [8.994, 3.433, 3.344]], "Y": [[1.667, 3.611, 5.085], [8.636, 3.162, 10.568], [9.187, 3.708, 6.95], [6.141, 9.137, 5.779], [1.369, 3.446, 9.474], [0.203, 0.759, 2.495], [6.096, 3.157, 4.994], [9.523, 6.859, 9.093], [3.682, 8.965, 2.014], [3.357, 1.09, 4.97]]}}, "run_times": ["melt and quench on the learned potential PET-MAD-S 1.6 (with VASP's single points, to correct its pressure), 6 runs (102 atoms): 3,004 to 5,283 s each on 4 vCPUs (AMD EPYC, Intel Xeon).", "r²SCAN+rVV10 relaxation in VASP, 6 runs (102 atoms): 308 to 689 s each on 16 vCPUs (AMD EPYC, Intel Xeon).", "r²SCAN response to a field in VASP, 4 runs (102 atoms): 1,110 to 2,008 s each on 16 vCPUs (AMD EPYC, Intel Xeon).", "r²SCAN+rVV10 force constants in VASP, 4 runs (102 atoms): 494 to 1,177 s each on 16 vCPUs (AMD EPYC, Intel Xeon).", "r²SCAN+rVV10 elastic constants in VASP, 6 runs (102 atoms): 743 to 1,965 s each on 16 vCPUs (AMD EPYC).", "HSE06 levels in VASP, 4 runs (102 atoms): 159 to 418 s each on 16 vCPUs (AMD EPYC).", "r²SCAN optical spectrum in VASP, 4 runs (102 atoms): 395 to 678 s each on 16 vCPUs (AMD EPYC, Intel Xeon)."]}